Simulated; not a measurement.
{"formula": "Sr6MgSi2", "space_group": "Immm", "property": "electric field gradients and quadrupole couplings", "method": {"name": "r²SCAN", "program": "dft", "known_error": "In our tests on 74 crystals, none a known magnet or with a U, 83 quadrupole couplings lay typically 10% from the measured ones, but small ones can be far off, and in four salts with nearly degenerate d orbitals Fe's Mössbauer splittings were mostly 1.6 to 3 times too large."}, "notes": ["The gradients are those of the magnetic state, whose order, uneven filling of the orbitals or slight distortion can give a site a gradient or an asymmetry that the structure's symmetry forbids. An NQR line leaves out the hyperfine field of that order, which would split it."], "caution": "Some of these results are doubtful; see the notes after them.", "values": {"sites": null}, "structure": {"cell": {"a": 10.73, "b": 10.97, "c": 11.589}, "sites": [["Sr", "8l", 0, 0.3136, 0.3229], ["Sr", "8m", 0.2069, 0, 0.236], ["Sr", "8n", 0.1808, 0.2868, 0], ["Mg", "2a", 0, 0, 0], ["Mg", "2c", 0.5, 0.5, 0], ["Si", "4e", 0.3699, 0, 0], ["Si", "4j", 0.5, 0, 0.3932]], "relaxed_in": "r²SCAN", "starting_structure": "a calculated one from the Alexandria database"}, "ground_state": {"method": "r²SCAN", "program": "dft", "energy_above_hull_meV_per_atom": 69, "magnetic_order": "ferrimagnetic"}, "notes_on_the_results": {"notes": ["The gradients are for atoms at rest. Vzz is the tensor's principal value of largest size, in 10²¹ V/m², and η its asymmetry. C_Q is the size of eQVzz/h, for ²⁵Mg, which has spin 5/2 and Q = +199 mb (Stone, IAEA, INDC(NDS)-0833, 2021). A site's number counts its element's sites in the structure's order. None is given as a value, since a gradient at Mg didn't settle.", "At Mg1, Vzz = ±1.69 to 1.87 and η = 0.78 to 0.98, so ²⁵Mg has C_Q = 8.13 to 9.02 MHz and its highest NQR line at 2.23 to 2.40 MHz. A coarser mesh of k-points changes it by 8%.", "The gradient at Mg2 didn't settle, since its Vzz of about −1.18 changes by 0.35 on a coarser mesh of k-points.", "Vzz at other sites: Sr1 +3.80 to +4.06 (with η = 0.82, so of unsure sign), Sr2 +4.38 to +4.80 (with η = 0.97, so of unsure sign), Sr3 −6.02 to −5.57, Si1 +6.44, Si2 −2.13 to +2.06 (with η = 0.99, so of unsure sign).", "At another element's site that isn't called unsure, a coarser mesh of k-points may change the gradient by up to a quarter, or by 0.04 × 10²¹ V/m² where it is small.", "The remaining notes are on the crystal's structure and ground state.", "DFT often gives a metal weak moments that the real one lacks, so this one's may not be real.", "In its magnetic order, a distortion shifts atoms by up to 0.03 Å, which is averaged out in the structure that is given."]}, "run_times": {"this_property": ["r²SCAN single point with electric field gradients, with its SCF unconverged, 3 runs (72 atoms, spin-polarised): from 30 min (24 k-points) to 3.7 h (48 k-points) on 16 vCPUs (AMD EPYC), summing to 6.1 h.", "r²SCAN single point with electric field gradients, 2 runs (72 atoms, spin-polarised): 94 min (24 k-points) and 2.5 h (48 k-points) on 32 vCPUs (Intel Xeon).", "Together these used 228 vCPU-hours."]}}